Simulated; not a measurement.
{"formula": "Fr2ScTe3", "space_group": "Cmcm", "property": "electric field gradients and quadrupole couplings", "method": {"name": "r²SCAN+rVV10", "program": "dft", "known_error": "In our tests on 74 crystals, 83 quadrupole couplings of various elements lay typically 10% from the measured ones, and within 25% four times in five, though small ones can be far off."}, "notes": ["The gradients are for atoms at rest. Vzz is the tensor's principal value of largest size. A coupling is the size of eQVzz/h, for the isotope's tabulated quadrupole moment Q (Stone, IAEA, INDC(NDS)-0833, 2021). A site's number counts its element's sites in the structure's order.", "Spin–orbit coupling is left out, which can move the gradients at and beside Te. In our tests it moved some heavy elements' by next to nothing, and Bi's in Bi₂Se₃ by over half.", "We haven't compared a gradient at Fr with measurement, so the known error doesn't cover it.", "The remaining notes are on the crystal's structure and ground state.", "Nearly all the compounds of Fr from which the hull is built are copies of like elements' compounds, so a missing competing phase is likelier than usual."], "caution": "Some of these results are doubtful; see the notes after them.", "structure": {"cell": {"a": 14.69, "b": 10.83, "c": 6.696}, "sites": [["Fr", "8g", 0.1459, 0.1606, 0.25], ["Sc", "4c", 0, 0.5991, 0.25], ["Te", "4c", 0, 0.8488, 0.25], ["Te", "8e", 0.3575, 0, 0]], "relaxed_in": "r²SCAN+rVV10", "starting_structure": "a guess, made by putting other elements into another crystal's structure, with its cell estimated from like compounds, by learned potentials and a fit to DFT's volumes"}, "values": {"sites": {"Fr": {"Vzz_1e21_V_per_m2": 8.55, "asymmetry": 0.42}, "Sc": {"Vzz_1e21_V_per_m2": 1.71, "asymmetry": 0.14, "Vzz_axis": "along c", "isotope": "45Sc", "quadrupole_coupling_size_MHz": 9.11, "highest_NQR_line_MHz": 1.95}, "Te1": {"Vzz_1e21_V_per_m2": -4.93, "asymmetry": 0.22}, "Te2": {"Vzz_1e21_V_per_m2": 42.9, "asymmetry": 0.06}}}, "ground_state": {"method": "r²SCAN+rVV10", "program": "dft", "energy_above_hull_meV_per_atom": 35, "magnetic_order": "none"}, "notes_on_the_results": {"notes": ["At Sc, a coarser mesh of k-points changes the gradient by 8%.", "At Fr, Te1 and Te2, a coarser mesh of k-points may change the gradient by up to a quarter, or by 0.04 × 10²¹ V/m² where it is small."]}, "run_times": {"this_property": ["r²SCAN+rVV10 single point with electric field gradients, 2 runs (12 atoms): 19 s (360 k-points) and 40 s (192 k-points) on 16 vCPUs."]}}